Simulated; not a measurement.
{"material": "amorphous SiO₂/largely crystalline HfO₂ with an oxide layer of 50% Ca and 50% Na", "family": "dipole layers between amorphous silica and largely crystalline hafnia", "design": {"dopant": "Na", "codopant": "Ca", "share": 50}, "added_cations_1e14_per_cm2": {"Ca": 3.63, "Na": 3.63}, "method": "Learned potentials made this structure. NEP89 quenched the two films, and PET-MAD relaxed them, and then, with every mass set to 25 u, melted the middle of the stack at 5000 K, held it at 3200 K for 4.5 ps, cooled it to 1400 K in 9 ps and then to 100 K, and relaxed it. r²SCAN at 500 eV (PAW, Γ point, dipole correction) then relaxed it for up to 12 steps, towards 0.12 eV/Å. Atoms tagged 0 stayed where the potentials put them, and those tagged 2 moved as one body. The undoped stacks' and crystalline oxides' values were calculated beforehand in the DFT code, with the same PAW files. A threshold shift is the vacuum step of a blank, which is the same stack with a layer of HfO₂, less this stack's.", "check_against_measurements": "This method missed its check: for six elements, differences between mean shifts were 0.32 V off, where 0.25 was allowed and predicting no change gives 0.44. That supports a large change's direction, and not its size. The other quantities are unchecked. No measured shift was compared for Ca. No measured shift was compared for Na.", "limits": "There is no silicon channel, gate metal or fixed charge, and the layer was put at the interface by hand. The potentials have no explicit long-range electrostatics. PET-MAD's energies favour large dipoles more than r²SCAN's do, so it probably exaggerates differences between layers. The slab's free faces can set its gap. The melt's height is fixed by an assumed volume for each oxide, which the added thickness mostly repeats.", "note": "This is one small glass. Its step scatters from glass to glass by 0.6 to 1.2 V, depending on the layer, so only the mean of many is a prediction. A state's shares are as the DFT code divides it among the atoms, and another division would give other shares.", "zero_of_the_shifts": "The blank only adds HfO₂ to HfO₂, which should shift nothing, yet its vacuum step lies 0.26 ± 0.05 V from that of the stack with no layer, for an unknown cause. So the zero of these shifts is unsure by about that much, and those from the blank were mostly more negative than the measured ones.", "threshold_shift_of_all_cells_V": {"mean": -1.185, "standard_error": 0.087, "cells": 128, "mean_from_the_stack_with_no_layer": -0.92}, "r2SCAN": {"vacuum_step_hafnia_less_silica_eV": -0.652, "slab_gap_eV": 3.818, "highest_filled_state_shares": {"O": 0.94, "Si": 0.04, "Hf": 0.0, "Ca": 0.02, "Na": 0.0}, "lowest_empty_state_shares": {"O": 0.52, "Si": 0.06, "Hf": 0.11, "Ca": 0.14, "Na": 0.17}, "threshold_shift_V": -0.975, "largest_force_left_eV_per_angstrom": 0.078, "dopants": {"Ca": {"effective_coordination_number": 4.36, "oxygen_bond_angstrom": 2.287, "share_of_its_oxygens_on_Si": 0.72, "share_of_its_oxygens_on_Hf": 0.39}, "Na": {"effective_coordination_number": 3.97, "oxygen_bond_angstrom": 2.321, "share_of_its_oxygens_on_Si": 0.59, "share_of_its_oxygens_on_Hf": 0.47}}, "Si_O_Si_bridges": 43, "oxygens_on_one_Si": 10, "O_O_bonds": 0}, "structure_from_the_learned_potentials": {"cell_angstrom": [10.5, 10.5, 28.0], "elements": "O O O Si O Si Si Si O O O O O O Si O Si Si O O O O O O Si O Si O O Si Si Si O Si O O O Si Si O O O O O O O O Si O O O Si O Si O O O O O O Si O Si O Si O Si O Si O Si O O O O O O O Hf O O O O O O Hf Hf Hf O Hf O Hf O O Hf O O O O O O O O O O Hf O O Hf O O O O Hf O Hf Hf O O O O Hf O Hf O O Hf O O O Hf Hf O O Hf Hf Hf Hf O Hf Hf O O Hf Ca Ca O O Ca Na O O Na O Ca Na Na O", "tags": "10100011111111100111100011000101010111110011101110101110000000100111000011211211212212221111122212121121122211221111222221211221111121222221222111111111111111", "positions_angstrom": [[6.048, 7.084, 11.457], [4.009, 0.845, 5.776], [1.27, 1.265, 14.11], [4.506, 9.771, 5.891], [3.148, 3.468, 6.243], [2.521, 4.906, 6.84], [3.722, 4.92, 9.717], [8.876, 4.698, 9.869], [8.373, 0.645, 10.611], [1.231, 6.934, 12.109], [9.558, 2.654, 13.508], [9.503, 8.781, 10.525], [3.102, 6.093, 10.646], [7.94, 9.274, 12.7], [5.327, 2.972, 12.259], [4.399, 2.02, 8.136], [7.486, 9.611, 6.082], [4.192, 2.092, 9.75], [5.159, 0.561, 15.023], [3.486, 0.731, 10.403], [10.196, 5.325, 10.628], [7.993, 0.663, 5.941], [10.472, 0.589, 6.326], [8.596, 8.468, 5.668], [4.306, 9.889, 10.963], [8.351, 3.274, 10.43], [9.773, 7.464, 6.224], [3.448, 8.718, 5.18], [9.188, 4.302, 8.353], [4.986, 0.955, 13.484], [3.411, 1.947, 6.838], [0.487, 5.409, 12.081], [0.634, 7.739, 5.334], [10.19, 1.162, 13.887], [2.069, 1.305, 7.497], [4.831, 10.162, 12.498], [3.276, 8.623, 11.226], [9.151, 1.901, 9.858], [2.198, 7.425, 10.884], [7.767, 5.91, 9.9], [2.666, 6.396, 6.132], [0.243, 10.16, 8.721], [10.084, 0.199, 12.548], [3.22, 3.391, 10.104], [1.493, 4.277, 12.498], [9.349, 5.873, 6.151], [5.513, 9.723, 9.891], [8.897, 9.99, 11.628], [1.327, 7.89, 9.641], [8.902, 1.745, 8.219], [5.46, 2.416, 10.712], [9.834, 4.478, 6.865], [5.318, 5.043, 9.82], [9.39, 4.184, 14.152], [0.171, 2.055, 10.237], [1.863, 9.152, 7.02], [10.144, 7.732, 7.801], [6.03, 9.548, 5.309], [9.42, 3.087, 6.06], [0.948, 4.583, 7.014], [9.185, 1.55, 6.619], [3.348, 5.159, 8.197], [6.199, 6.403, 10.029], [7.209, 9.273, 7.645], [2.166, 7.961, 5.906], [5.276, 4.471, 12.685], [10.452, 8.626, 9.175], [9.698, 5.443, 13.118], [1.078, 0.036, 7.381], [4.611, 9.432, 7.489], [5.838, 8.989, 8.443], [5.655, 7.423, 8.832], [10.394, 4.294, 15.405], [3.176, 7.742, 18.733], [1.732, 4.242, 22.768], [6.317, 1.905, 13.114], [5.885, 7.744, 18.999], [4.17, 0.733, 22.818], [9.85, 0.724, 17.327], [0.679, 2.379, 17.159], [1.767, 2.496, 20.811], [5.989, 2.528, 17.098], [1.73, 0.742, 22.764], [6.983, 7.737, 22.769], [0.63, 0.706, 19.106], [5.608, 4.237, 21.295], [0.36, 4.239, 21.292], [8.276, 5.986, 22.392], [8.413, 0.692, 18.788], [7.313, 2.492, 18.683], [3.459, 9.516, 16.958], [2.095, 6.006, 18.666], [5.951, 5.824, 17.243], [4.173, 4.235, 22.819], [5.608, 0.735, 21.296], [9.421, 0.738, 22.82], [0.666, 9.464, 17.121], [1.769, 9.487, 20.81], [8.607, 9.284, 17.02], [9.424, 4.237, 22.818], [0.672, 6.102, 17.282], [8.682, 6.104, 17.112], [9.739, 2.49, 21.002], [3.16, 4.21, 18.981], [8.403, 4.255, 18.874], [8.274, 9.485, 22.394], [9.744, 9.49, 21.005], [4.491, 2.485, 21.005], [7.268, 9.449, 18.668], [0.641, 4.198, 19.081], [7.018, 5.988, 20.809], [9.742, 5.988, 20.999], [0.67, 7.809, 19.195], [4.608, 4.21, 17.603], [5.397, 7.607, 15.181], [9.927, 4.283, 17.391], [8.273, 2.487, 22.395], [4.493, 9.484, 21.002], [7.019, 9.482, 20.811], [6.983, 4.239, 22.765], [1.732, 7.736, 22.762], [4.652, 0.724, 17.361], [1.769, 5.984, 20.806], [9.879, 7.736, 17.635], [3.456, 2.53, 17.028], [4.493, 5.985, 21.002], [0.357, 0.741, 21.295], [5.863, 0.752, 19.078], [3.188, 0.726, 18.819], [5.879, 4.165, 19.19], [2.068, 9.482, 18.636], [2.001, 2.441, 18.665], [9.424, 7.736, 22.815], [8.445, 7.739, 19.069], [0.36, 7.736, 21.29], [5.611, 7.735, 21.295], [3.024, 5.984, 22.391], [3.023, 2.487, 22.394], [4.173, 7.734, 22.819], [7.311, 5.989, 18.718], [3.024, 9.484, 22.393], [7.016, 2.486, 20.812], [6.98, 0.736, 22.765], [4.706, 7.679, 17.171], [1.639, 2.174, 11.791], [4.745, 6.552, 13.074], [8.676, 2.522, 17.091], [3.486, 5.874, 17.039], [6.945, 9.313, 14.93], [7.116, 6.053, 15.438], [5.989, 9.558, 17.104], [3.962, 2.124, 12.927], [2.033, 9.986, 15.239], [9.313, 0.66, 15.187], [7.392, 2.278, 15.181], [8.343, 7.14, 11.898], [1.895, 3.185, 15.102], [7.862, 4.291, 14.592]]}, "structure_after_r2SCAN": {"cell_angstrom": [10.5, 10.5, 28.0], "elements": "O O O Si O Si Si Si O O O O O O Si O Si Si O O O O O O Si O Si O O Si Si Si O Si O O O Si Si O O O O O O O O Si O O O Si O Si O O O O O O Si O Si O Si O Si O Si O Si O O O O O O O Hf O O O O O O Hf Hf Hf O Hf O Hf O O Hf O O O O O O O O O O Hf O O Hf O O O O Hf O Hf Hf O O O O Hf O Hf O O Hf O O O Hf Hf O O Hf Hf Hf Hf O Hf Hf O O Hf Ca Ca O O Ca Na O O Na O Ca Na Na O", "tags": "10100011111111100111100011000101010111110011101110101110000000100111000011211211212212221111122212121121122211221111222221211221111121222221222111111111111111", "positions_angstrom": [[6.096, 7.087, 11.438], [4.009, 0.845, 5.776], [1.735, 0.942, 13.712], [4.506, 9.771, 5.891], [3.148, 3.468, 6.243], [2.521, 4.906, 6.84], [3.78, 4.937, 9.699], [8.919, 4.708, 9.864], [8.527, 0.646, 10.589], [1.271, 6.961, 12.032], [10.092, 2.374, 13.084], [9.485, 8.672, 10.397], [3.199, 6.142, 10.616], [8.086, 9.239, 12.575], [5.677, 2.899, 12.183], [4.399, 2.02, 8.136], [7.486, 9.611, 6.082], [4.292, 2.114, 9.74], [5.592, 0.333, 14.824], [3.553, 0.782, 10.402], [10.259, 5.38, 10.537], [7.993, 0.663, 5.941], [10.472, 0.589, 6.326], [8.596, 8.468, 5.668], [4.332, 9.902, 10.912], [8.446, 3.282, 10.465], [9.773, 7.464, 6.224], [3.448, 8.718, 5.18], [9.188, 4.302, 8.353], [5.286, 0.861, 13.354], [3.411, 1.947, 6.838], [0.617, 5.404, 11.954], [0.634, 7.739, 5.334], [10.648, 0.864, 13.561], [2.069, 1.305, 7.497], [4.904, 10.103, 12.416], [3.278, 8.678, 11.156], [9.24, 1.924, 9.83], [2.254, 7.455, 10.825], [7.801, 5.906, 9.885], [2.666, 6.396, 6.132], [0.243, 10.16, 8.721], [10.413, -0.102, 12.253], [3.333, 3.408, 10.115], [1.721, 4.327, 12.248], [9.349, 5.873, 6.151], [5.552, 9.753, 9.86], [9.046, 9.904, 11.487], [1.393, 7.885, 9.563], [8.902, 1.745, 8.219], [5.617, 2.406, 10.609], [9.834, 4.478, 6.865], [5.372, 5.046, 9.79], [9.791, 3.816, 13.884], [0.278, 2.137, 10.076], [1.863, 9.152, 7.02], [10.144, 7.732, 7.801], [6.03, 9.548, 5.309], [9.42, 3.087, 6.06], [0.948, 4.583, 7.014], [9.185, 1.55, 6.619], [3.348, 5.159, 8.197], [6.24, 6.411, 10.012], [7.209, 9.273, 7.645], [2.166, 7.961, 5.906], [5.755, 4.385, 12.644], [10.503, 8.604, 9.128], [9.876, 5.248, 13.022], [1.078, 0.036, 7.381], [4.611, 9.432, 7.489], [5.838, 8.989, 8.443], [5.655, 7.423, 8.832], [10.885, 3.882, 15.049], [3.623, 7.346, 18.342], [2.215, 3.844, 22.354], [6.641, 1.717, 12.885], [6.349, 7.338, 18.62], [4.654, 0.334, 22.404], [10.318, 0.339, 16.973], [1.15, 1.981, 16.774], [2.25, 2.097, 20.397], [6.443, 2.144, 16.75], [2.214, 0.343, 22.35], [7.467, 7.338, 22.355], [1.095, 0.3, 18.701], [6.092, 3.838, 20.881], [0.844, 3.84, 20.879], [8.76, 5.587, 21.979], [8.873, 0.287, 18.414], [7.779, 2.11, 18.306], [3.872, 9.144, 16.573], [2.532, 5.606, 18.251], [6.377, 5.459, 16.83], [4.657, 3.836, 22.405], [6.092, 0.336, 20.882], [9.905, 0.339, 22.406], [1.099, 9.073, 16.7], [2.252, 9.088, 20.396], [9.024, 8.908, 16.603], [9.908, 3.838, 22.404], [1.107, 5.713, 16.872], [9.107, 5.716, 16.672], [10.223, 2.091, 20.589], [3.632, 3.826, 18.589], [8.868, 3.89, 18.487], [8.758, 9.086, 21.98], [10.228, 9.092, 20.591], [4.975, 2.086, 20.591], [7.733, 9.058, 18.274], [1.116, 3.814, 18.671], [7.502, 5.589, 20.395], [10.226, 5.589, 20.585], [1.122, 7.416, 18.765], [5.066, 3.826, 17.21], [5.684, 7.261, 14.838], [10.368, 3.902, 17.015], [8.757, 2.088, 21.981], [4.977, 9.085, 20.588], [7.503, 9.083, 20.398], [7.467, 3.84, 22.351], [2.216, 7.337, 22.348], [5.086, 0.344, 17.022], [2.253, 5.585, 20.392], [10.31, 7.348, 17.204], [3.908, 2.144, 16.649], [4.977, 5.586, 20.588], [0.841, 0.342, 20.881], [6.338, 0.36, 18.693], [3.634, 0.337, 18.456], [6.353, 3.796, 18.779], [2.502, 9.092, 18.224], [2.475, 2.059, 18.268], [9.908, 7.336, 22.401], [8.91, 7.345, 18.651], [0.844, 7.338, 20.876], [6.095, 7.336, 20.881], [3.508, 5.586, 21.977], [3.507, 2.088, 21.98], [4.657, 7.336, 22.405], [7.762, 5.604, 18.29], [3.508, 9.085, 21.979], [7.5, 2.087, 20.398], [7.464, 0.337, 22.351], [5.119, 7.29, 16.847], [1.767, 2.206, 11.594], [4.794, 6.32, 12.977], [9.146, 2.126, 16.76], [3.903, 5.472, 16.631], [7.191, 8.94, 14.633], [7.423, 5.6, 14.923], [6.388, 9.147, 16.76], [4.313, 2.139, 12.95], [2.438, 9.594, 14.833], [9.811, 0.382, 14.862], [7.828, 1.771, 14.919], [8.431, 7.092, 11.803], [2.404, 2.785, 14.844], [8.298, 3.758, 14.41]]}, "run_times": ["melt and quench of 2 cells with the learned potential PET-MAD, 64 runs (158 atoms): 2,185 to 5,118 s each on 4 vCPUs (AMD EPYC, Intel Xeon).", "r²SCAN relaxation, 128 runs (158 atoms): 114 to 1,376 s each on 16 vCPUs (AMD EPYC, Intel Xeon).", "HSE06 single point, 4 runs (158 atoms): 381 to 628 s each on 16 vCPUs (AMD EPYC)."]}